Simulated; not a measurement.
{"series": "Binding of Cl⁻, to give La(III) with n × chloride, at a net charge of +3 − n", "what_changes": "the number of ligands, n", "about": "These values are gathered from the members' own records, and the series may have further members that aren't given here. A pair of members is compared in the methods that have both. The methods disagree on it if two put it in opposite orders, each by more than any stated margin, and it's otherwise too close to tell if one is within that margin. Signs are counted likewise. A percentage is null where the mean size is within the margin. Agreement between methods doesn't show that they're right.", "quantities": [{"quantity": "log₁₀ K of binding, with 12 outer waters", "methods_and_checks": ["Single points in def2-TZVPD and SMD water, with any CCSD(T) in a local approximation (DLPNO) and near its basis limit, on B3LYP-D4's structures and vibrations of the lowest forms that a learned potential proposed, at 25 °C. Any CCSD(T) has ωB97M-V's outer waters. All methods share their arrangements, which scatter by about 6 kJ/mol a solute, so small differences between members may be chance. Against 553 binding constants that were measured, or follow from measured constants, ωB97M-V's values with 12 outer waters were 2.5 powers of ten off on average (50% of their mean size), with a mean error of +1.8. The other methods' average misses were: PBE0-D3(BJ) 3.3, r²SCAN-D4 2.9, CCSD(T) 2.5 (on 131). Between like-charged cases that differ only in the ion or the ligand, the 2741 changes were off by 67% of their measured mean size, and 92% of the 1754 of a power of ten or more had the right sign. Within one oxidation state, the 2708 changes were off by 67% of their measured mean size, and 92% of the 1736 of a power of ten or more had the right sign. The check of ωB97M-V, whose marks were 2 powers of ten, 50% and 85%, was missed."], "members": [{"member": "n = 1", "note": "[La(H₂O)₉]³⁺ + Cl⁻ ⇌ [LaCl(H₂O)₇]²⁺ + 2 H₂O. Its record lists a doubt.", "ωB97M-V": -3.0, "PBE0-D3(BJ)": -1.0, "r²SCAN-D4": -3.0}, {"member": "n = 2", "note": "[LaCl(H₂O)₇]²⁺ + Cl⁻ ⇌ [LaCl₂(H₂O)₇]⁺. Its record lists a doubt.", "ωB97M-V": -4.0, "PBE0-D3(BJ)": -4.8, "r²SCAN-D4": -3.9}], "agreement": {"margin": 0.5, "all methods": {"on_each_member's_sign": {"agree": 2, "disagree": 0}, "on_each_pair's_order": {"agree": 1, "disagree": 0}}, "PBE0-D3(BJ) against ωB97M-V": {"on_each_member's_sign": {"agree": 2, "disagree": 0}, "on_each_pair's_order": {"agree": 1, "disagree": 0}, "mean_difference": 0.6, "mean_absolute_difference_as_percent_of_the_mean_size": 40.0, "mean_absolute_difference_in_changes_between_members_as_percent_of_their_mean_size": 280.0}, "r²SCAN-D4 against ωB97M-V": {"on_each_member's_sign": {"agree": 2, "disagree": 0}, "on_each_pair's_order": {"agree": 1, "disagree": 0}, "mean_difference": 0.05, "mean_absolute_difference_as_percent_of_the_mean_size": 1.4, "mean_absolute_difference_in_changes_between_members_as_percent_of_their_mean_size": 10.0}}}, {"quantity": "log₁₀ K of binding, with no outer waters", "methods_and_checks": ["Single points in def2-TZVPD and SMD water, with any CCSD(T) in a local approximation (DLPNO) and near its basis limit, on B3LYP-D4's structures and vibrations of the lowest forms that a learned potential proposed, at 25 °C. Each species' form was chosen by ωB97M-V, allowing for outer waters, and so needn't be its lowest without them, or in another method. Against 553 binding constants that were measured, or follow from measured constants, ωB97M-V's values with no outer waters were 9.3 powers of ten off on average (185% of their mean size), with a mean error of +9.3. The other methods' average misses were: PBE0-D3(BJ) 10.0, r²SCAN-D4 10.1, LC-ωPBE-D3(BJ) 10.4, CCSD(T) 9.1 (on 188). Between like-charged cases that differ only in the ion or the ligand, the 2741 changes were off by 121% of their measured mean size, and 93% of the 1754 of a power of ten or more had the right sign. Within one oxidation state, the 2708 changes were off by 120% of their measured mean size, and 93% of the 1736 of a power of ten or more had the right sign. The check of ωB97M-V, whose marks were 2 powers of ten, 50% and 85%, was missed."], "members": [{"member": "n = 1", "note": "[La(H₂O)₉]³⁺ + Cl⁻ ⇌ [LaCl(H₂O)₇]²⁺ + 2 H₂O. Its record lists a doubt.", "ωB97M-V": 4.0, "PBE0-D3(BJ)": 5.1, "r²SCAN-D4": 4.1, "LC-ωPBE-D3(BJ)": 5.1}, {"member": "n = 2", "note": "[LaCl(H₂O)₇]²⁺ + Cl⁻ ⇌ [LaCl₂(H₂O)₇]⁺. Its record lists a doubt.", "ωB97M-V": 4.1, "PBE0-D3(BJ)": 4.2, "r²SCAN-D4": 5.1, "LC-ωPBE-D3(BJ)": 3.5}], "agreement": {"margin": 0.5, "all methods": {"on_each_member's_sign": {"agree": 2, "disagree": 0}, "on_each_pair's_order": {"agree": 0, "disagree": 1}}, "PBE0-D3(BJ) against ωB97M-V": {"on_each_member's_sign": {"agree": 2, "disagree": 0}, "on_each_pair's_order": {"agree": 0, "disagree": 0, "too_close_to_tell": 1}, "mean_difference": 0.6, "mean_absolute_difference_as_percent_of_the_mean_size": 14.8, "mean_absolute_difference_in_changes_between_members_as_percent_of_their_mean_size": null}, "r²SCAN-D4 against ωB97M-V": {"on_each_member's_sign": {"agree": 2, "disagree": 0}, "on_each_pair's_order": {"agree": 0, "disagree": 0, "too_close_to_tell": 1}, "mean_difference": 0.55, "mean_absolute_difference_as_percent_of_the_mean_size": 13.6, "mean_absolute_difference_in_changes_between_members_as_percent_of_their_mean_size": null}, "LC-ωPBE-D3(BJ) against ωB97M-V": {"on_each_member's_sign": {"agree": 2, "disagree": 0}, "on_each_pair's_order": {"agree": 0, "disagree": 0, "too_close_to_tell": 1}, "mean_difference": 0.25, "mean_absolute_difference_as_percent_of_the_mean_size": 21.0, "mean_absolute_difference_in_changes_between_members_as_percent_of_their_mean_size": null}}}, {"quantity": "the product's shortest bond from the centre to that ligand, in Å", "methods_and_checks": ["B3LYP-D4 in C-PCM water, with no outer waters. Each species' form was chosen by ωB97M-V, allowing for outer waters, and so needn't be its lowest without them, or in another method."], "members": [{"member": "n = 1", "note": "In [LaCl(H₂O)₇]²⁺.", "B3LYP-D4": 2.883}, {"member": "n = 2", "note": "In [LaCl₂(H₂O)₇]⁺.", "B3LYP-D4": 2.951}]}]}